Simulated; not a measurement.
{"formula": "La2YInO6", "space_group": "P2_1/c", "property": "electric field gradients and quadrupole couplings", "method": {"name": "r²SCAN", "program": "dft", "known_error": "In our tests on 74 crystals, 83 quadrupole couplings of various elements lay typically 10% from the measured ones, and within 25% four times in five, though small ones can be far off."}, "notes": ["The gradients are for atoms at rest. Vzz is the tensor's principal value of largest size. A coupling is the size of eQVzz/h, for the isotope's tabulated quadrupole moment Q (Stone, IAEA, INDC(NDS)-0833, 2021). A site's number counts its element's sites in the structure's order.", "Spin–orbit coupling is left out, which can move the gradients at and beside In. In our tests it moved some heavy elements' by next to nothing, and Bi's in Bi₂Se₃ by over half.", "The remaining notes are on the crystal's structure and ground state.", "The gap in r²SCAN is typically 20 to 30% too narrow, by our tests."], "values": {"sites": {"La": {"Vzz_1e21_V_per_m2": -14.8, "asymmetry": 0.51, "isotope": "139La", "quadrupole_coupling_size_MHz": 73.7, "highest_NQR_line_MHz": 15.3}, "Y": {"Vzz_1e21_V_per_m2": 2.89, "asymmetry": 0.54}, "In": {"Vzz_1e21_V_per_m2": 3.51, "asymmetry": 0.71, "Vzz_axis": "at 80° to its shortest bond (to O)", "isotope": "115In", "quadrupole_coupling_size_MHz": 65.5, "highest_NQR_line_MHz": 10.5}, "O1": {"Vzz_1e21_V_per_m2": 3.08, "asymmetry": 0.39, "isotope": "17O", "quadrupole_coupling_size_MHz": 1.91, "highest_NQR_line_MHz": 0.556}, "O2": {"Vzz_1e21_V_per_m2": -3.07, "asymmetry": 0.79, "isotope": "17O", "quadrupole_coupling_size_MHz": 1.9, "highest_NQR_line_MHz": 0.52}, "O3": {"Vzz_1e21_V_per_m2": -3.11, "asymmetry": 0.63, "isotope": "17O", "quadrupole_coupling_size_MHz": 1.92, "highest_NQR_line_MHz": 0.541}}}, "structure": {"cell": {"a": 5.806, "b": 6.017, "c": 10.169, "beta": 124.36}, "sites": [["La", "4e", 0.2668, 0.0516, 0.7508], ["Y", "2a", 0, 0, 0], ["In", "2d", 0.5, 0, 0.5], ["O", "4e", 0.1321, 0.0521, 0.254], ["O", "4e", 0.2645, 0.6943, 0.0646], ["O", "4e", 0.3742, 0.1995, 0.0643]], "relaxed_in": "r²SCAN", "starting_structure": "a calculated one from the Alexandria database"}, "ground_state": {"method": "r²SCAN", "program": "dft", "energy_above_hull_meV_per_atom": 13, "magnetic_order": "none"}, "notes_on_the_results": {"notes": ["By Löwdin's projections, In's p orbital along the axis of Vzz holds 0.42 electrons, and the two across it 0.43 each on average. These counts move charge from anions to cations, so they compare only between sites with like neighbours, and to about 0.03 electron. In our tests an imbalance of under 0.2 electron followed the gradient poorly."]}, "run_times": {"this_property": ["r²SCAN single point with electric field gradients (20 atoms, 140 k-points): 10 s on 16 vCPUs (AMD EPYC).", "r²SCAN single point (20 atoms, 140 k-points): 12 s on 16 vCPUs (AMD EPYC).", "Together these used 5.9 vCPU-minutes."]}}